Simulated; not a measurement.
{"material": "amorphous SiO₂/largely crystalline HfO₂ with an oxide layer of 75% Be and 25% Ga", "family": "dipole layers between amorphous silica and largely crystalline hafnia", "design": {"dopant": "Ga", "codopant": "Be", "share": 75}, "added_cations_1e14_per_cm2": {"Be": 5.44, "Ga": 1.81}, "method": "Learned potentials made this structure. NEP89 quenched the two films, and PET-MAD relaxed them, and then, with every mass set to 25 u, melted the middle of the stack at 5000 K, held it at 3200 K for 4.5 ps, cooled it to 1400 K in 9 ps and then to 100 K, and relaxed it. r²SCAN at 500 eV (PAW, Γ point, dipole correction) then relaxed it for up to 12 steps, towards 0.12 eV/Å. Atoms tagged 0 stayed where the potentials put them, and those tagged 2 moved as one body. The undoped stacks' and crystalline oxides' values were calculated beforehand in the DFT code, with the same PAW files. A threshold shift is the vacuum step of a blank, which is the same stack with a layer of HfO₂, less this stack's.", "check_against_measurements": "This method missed its check: for six elements, differences between mean shifts were 0.32 V off, where 0.25 was allowed and predicting no change gives 0.44. That supports a large change's direction, and not its size. The other quantities are unchecked. No measured shift was compared for Be. No measured shift was compared for Ga.", "limits": "There is no silicon channel, gate metal or fixed charge, and the layer was put at the interface by hand. The potentials have no explicit long-range electrostatics. PET-MAD's energies favour large dipoles more than r²SCAN's do, so it probably exaggerates differences between layers. The slab's free faces can set its gap. The melt's height is fixed by an assumed volume for each oxide, which the added thickness mostly repeats.", "note": "This is one small glass. Its step scatters from glass to glass by 0.6 to 1.2 V, depending on the layer, so only the mean of many is a prediction. A state's shares are as the DFT code divides it among the atoms, and another division would give other shares.", "zero_of_the_shifts": "The blank only adds HfO₂ to HfO₂, which should shift nothing, yet its vacuum step lies 0.26 ± 0.05 V from that of the stack with no layer, for an unknown cause. So the zero of these shifts is unsure by about that much, and those from the blank were mostly more negative than the measured ones.", "threshold_shift_of_all_cells_V": {"mean": 0.144, "standard_error": 0.078, "cells": 127, "mean_from_the_stack_with_no_layer": 0.412}, "r2SCAN": {"vacuum_step_hafnia_less_silica_eV": -2.473, "slab_gap_eV": 4.358, "highest_filled_state_shares": {"Si": 0.03, "O": 0.96, "Hf": 0.01, "Ga": 0.0, "Be": 0.0}, "lowest_empty_state_shares": {"Si": 0.0, "O": 0.39, "Hf": 0.61, "Ga": 0.0, "Be": 0.0}, "threshold_shift_V": 0.168, "largest_force_left_eV_per_angstrom": 0.26, "dopants": {"Be": {"effective_coordination_number": 3.22, "oxygen_bond_angstrom": 1.576, "share_of_its_oxygens_on_Si": 0.27, "share_of_its_oxygens_on_Hf": 0.8}, "Ga": {"effective_coordination_number": 4.22, "oxygen_bond_angstrom": 1.882, "share_of_its_oxygens_on_Si": 0.22, "share_of_its_oxygens_on_Hf": 0.89}}, "Si_O_Si_bridges": 40, "oxygens_on_one_Si": 16, "O_O_bonds": 0}, "structure_from_the_learned_potentials": {"cell_angstrom": [10.5, 10.5, 28.0], "elements": "Si O Si Si Si O O Si O O Si O O O O O Si O Si O O O O Si O Si Si O O O O Si O O O Si Si Si O O O Si Si Si Si O Si O O O O O O Si O O Si O O O O O O O O O Si O O Si O O Hf Hf O O O O Hf O Hf O O O O O O O Hf O O O O Hf Hf O O O Hf Hf O O Hf Hf O O O Hf O O O O O O O Hf Hf O Hf O O O O O O O O Hf O Hf O Hf Hf O O Hf O Hf O Hf O Hf Hf O Ga Be O Be O O Be O Be Ga O Be Be O O O O", "tags": "00010100000110000111010101100011010000111011011010101100001101001110101121222121112211121121222212212221221122112221221111221112121121122122111111111111111111111", "positions_angstrom": [[4.517, 4.554, 6.27], [3.075, 4.313, 6.963], [4.161, 9.939, 6.287], [7.853, 4.209, 14.406], [8.043, 7.101, 6.352], [3.98, 0.744, 10.383], [4.951, 3.144, 5.613], [3.866, 0.668, 8.768], [1.1, 3.578, 8.63], [8.564, 9.489, 8.718], [5.426, 1.963, 6.63], [9.744, 0.227, 10.839], [10.119, 2.575, 12.491], [9.339, 2.092, 8.358], [1.422, 2.11, 6.522], [8.844, 5.83, 5.756], [1.598, 0.598, 7.103], [7.413, 5.699, 14.925], [2.897, 0.25, 11.53], [7.44, 9.515, 11.255], [9.036, 8.365, 6.414], [4.579, 4.934, 11.346], [6.899, 2.22, 7.196], [9.961, 0.22, 15.027], [2.257, 0.732, 8.582], [5.214, 6.402, 11.144], [8.816, 9.431, 10.38], [7.51, 6.721, 7.85], [4.508, 1.939, 7.984], [8.569, 0.456, 6.461], [1.326, 6.913, 11.209], [10.31, 6.974, 11.783], [5.689, 4.797, 7.377], [7.928, 3.899, 12.824], [2.621, 10.382, 6.068], [6.006, 6.187, 8.149], [9.541, 4.578, 6.472], [8.461, 1.982, 6.977], [3.976, 7.428, 11.08], [5.934, 6.267, 9.727], [9.488, 7.973, 10.785], [9.264, 9.726, 7.251], [4.366, 4.216, 12.761], [3.074, 4.972, 14.899], [1.624, 3.633, 7.077], [1.537, 1.093, 11.844], [10.433, 1.003, 12.115], [5.227, 0.574, 5.815], [5.235, 5.076, 13.836], [0.638, 4.596, 6.212], [2.844, 4.517, 13.365], [5.017, 7.252, 7.428], [0.605, 9.654, 15.385], [2.541, 7.898, 11.624], [9.304, 4.631, 8.105], [4.519, 5.859, 5.279], [5.155, 7.275, 5.802], [0.322, 10.137, 7.296], [2.375, 5.828, 17.89], [2.316, 9.348, 10.971], [6.736, 7.377, 5.418], [4.715, 2.696, 12.674], [4.384, 8.617, 5.38], [4.37, 9.854, 7.926], [9.85, 5.414, 11.972], [9.288, 3.551, 10.396], [9.332, 3.883, 11.958], [8.979, 3.137, 5.955], [10.166, 7.51, 13.308], [10.008, 3.449, 8.99], [5.361, 8.78, 13.816], [9.432, 4.486, 14.906], [3.778, 2.89, 21.201], [3.309, 4.069, 17.583], [9.021, 1.479, 20.716], [3.78, 1.518, 22.675], [2.031, 4.008, 20.899], [3.56, 9.44, 15.565], [0.279, 2.894, 21.196], [3.736, 0.194, 12.924], [5.631, 0.923, 18.63], [4.004, 3.932, 15.751], [5.526, 1.48, 20.715], [3.776, 6.778, 22.646], [3.659, 2.727, 19.082], [7.55, 5.377, 18.383], [5.587, 9.818, 17.349], [2.033, 9.265, 20.887], [5.786, 6.654, 18.49], [3.616, 0.2, 18.581], [7.278, 4.338, 22.72], [3.524, 6.543, 15.179], [3.775, 4.336, 22.721], [0.281, 8.148, 21.167], [5.526, 5.486, 22.285], [9.027, 4.005, 20.904], [7.691, 8.107, 14.394], [3.784, 9.574, 22.705], [9.031, 0.224, 22.293], [9.246, 6.821, 14.923], [5.526, 4.006, 20.909], [0.28, 4.338, 22.714], [7.281, 8.145, 21.171], [1.977, 8.273, 15.073], [0.278, 6.778, 22.639], [5.524, 6.733, 20.693], [0.329, 0.081, 18.3], [0.084, 3.425, 16.299], [5.536, 9.263, 20.89], [2.03, 6.738, 20.689], [0.076, 7.995, 19.037], [5.195, 4.795, 17.974], [7.276, 1.52, 22.677], [0.282, 9.576, 22.705], [0.28, 1.519, 22.666], [9.144, 1.355, 18.633], [3.782, 8.146, 21.169], [7.276, 6.778, 22.648], [5.671, 6.886, 14.582], [4.04, 7.777, 18.849], [5.618, 2.121, 17.061], [7.164, 2.529, 19.102], [9.022, 6.734, 20.69], [7.285, 9.575, 22.71], [5.982, 7.388, 16.609], [10.326, 5.215, 17.564], [7.59, 0.058, 18.474], [2.03, 5.486, 22.278], [6.263, 6.913, 12.299], [7.276, 2.892, 21.202], [1.869, 2.619, 17.148], [7.432, 9.091, 16.944], [9.028, 5.486, 22.28], [0.633, 6.934, 15.782], [7.352, 7.926, 18.938], [5.533, 0.224, 22.294], [2.034, 1.482, 20.714], [6.96, 3.68, 17.461], [9.031, 9.263, 20.888], [2.034, 0.224, 22.291], [2.06, 8.473, 17.547], [1.945, 1.369, 18.672], [9.196, 6.58, 18.53], [2.46, 8.079, 13.216], [3.807, 9.263, 17.397], [1.12, 5.856, 16.817], [0.257, 2.541, 19.162], [5.836, 2.017, 15.486], [9.83, 0.188, 13.398], [8.615, 10.372, 15.915], [2.59, 7.23, 18.456], [6.994, 3.169, 15.319], [4.628, 1.398, 13.33], [6.899, 8.667, 12.738], [1.652, 4.708, 15.733], [0.734, 9.06, 18.146], [4.514, 10.002, 14.364], [5.302, 0.922, 14.628], [10.434, 1.722, 15.403], [8.818, 7.579, 16.806], [8.855, 2.828, 17.273]]}, "structure_after_r2SCAN": {"cell_angstrom": [10.5, 10.5, 28.0], "elements": "Si O Si Si Si O O Si O O Si O O O O O Si O Si O O O O Si O Si Si O O O O Si O O O Si Si Si O O O Si Si Si Si O Si O O O O O O Si O O Si O O O O O O O O O Si O O Si O O Hf Hf O O O O Hf O Hf O O O O O O O Hf O O O O Hf Hf O O O Hf Hf O O Hf Hf O O O Hf O O O O O O O Hf Hf O Hf O O O O O O O O Hf O Hf O Hf Hf O O Hf O Hf O Hf O Hf Hf O Ga Be O Be O O Be O Be Ga O Be Be O O O O", "tags": "00010100000110000111010101100011010000111011011010101100001101001110101121222121112211121121222212212221221122112221221111221112121121122122111111111111111111111", "positions_angstrom": [[4.517, 4.554, 6.27], [3.075, 4.313, 6.963], [4.161, 9.939, 6.287], [8.261, 3.936, 14.407], [8.043, 7.101, 6.352], [4.087, 0.712, 10.368], [4.951, 3.144, 5.613], [3.866, 0.668, 8.768], [1.1, 3.578, 8.63], [8.564, 9.489, 8.718], [5.426, 1.963, 6.63], [10.05, -0.093, 10.782], [10.546, 2.294, 12.215], [9.339, 2.092, 8.358], [1.422, 2.11, 6.522], [8.844, 5.83, 5.756], [1.598, 0.598, 7.103], [7.905, 5.493, 14.758], [3.284, -0.082, 11.551], [7.738, 9.302, 11.358], [9.036, 8.365, 6.414], [5.403, 4.493, 11.281], [6.899, 2.22, 7.196], [10.382, -0.082, 14.964], [2.257, 0.732, 8.582], [5.606, 6.095, 11.239], [8.999, 9.212, 10.32], [7.51, 6.721, 7.85], [4.508, 1.939, 7.984], [8.569, 0.456, 6.461], [1.53, 6.772, 11.119], [10.5, 6.763, 11.649], [5.689, 4.797, 7.377], [8.342, 3.538, 12.86], [2.621, 10.382, 6.068], [6.006, 6.187, 8.149], [9.541, 4.578, 6.472], [8.461, 1.982, 6.977], [4.179, 6.734, 11.602], [5.941, 6.381, 9.719], [9.654, 7.688, 10.578], [9.264, 9.726, 7.251], [5.052, 3.776, 12.673], [3.524, 4.53, 14.732], [1.624, 3.633, 7.077], [1.839, 0.521, 11.969], [10.734, 0.669, 12.054], [5.227, 0.574, 5.815], [5.823, 4.657, 13.808], [0.638, 4.596, 6.212], [3.487, 4.025, 13.194], [5.017, 7.252, 7.428], [0.907, 9.219, 15.269], [2.829, 7.57, 11.668], [9.304, 4.631, 8.105], [4.519, 5.859, 5.279], [5.155, 7.275, 5.802], [0.322, 10.137, 7.296], [2.913, 5.368, 17.678], [3.024, 8.96, 10.894], [6.736, 7.377, 5.418], [5.468, 2.275, 12.59], [4.384, 8.617, 5.38], [4.37, 9.854, 7.926], [10.234, 5.16, 12.025], [9.307, 3.524, 10.397], [9.675, 3.629, 11.932], [8.979, 3.137, 5.955], [10.222, 7.379, 13.12], [10.008, 3.449, 8.99], [5.724, 8.423, 13.84], [9.828, 4.144, 14.934], [4.322, 2.346, 21.136], [3.891, 3.624, 17.516], [9.566, 0.935, 20.651], [4.324, 0.974, 22.611], [2.575, 3.464, 20.834], [3.965, 9.164, 15.553], [0.824, 2.35, 21.132], [4.21, -0.109, 12.888], [6.171, 0.435, 18.565], [4.452, 3.537, 15.653], [6.071, 0.936, 20.65], [4.32, 6.234, 22.582], [4.193, 2.247, 19.02], [8.109, 4.929, 18.26], [6.098, 9.355, 17.264], [2.577, 8.721, 20.822], [6.334, 6.196, 18.429], [4.132, -0.268, 18.526], [7.823, 3.794, 22.655], [3.944, 6.134, 14.954], [4.319, 3.792, 22.656], [0.826, 7.604, 21.102], [6.071, 4.942, 22.22], [9.571, 3.461, 20.84], [8.089, 8.004, 14.599], [4.329, 9.03, 22.64], [9.576, -0.32, 22.228], [9.701, 6.562, 14.832], [6.071, 3.462, 20.844], [0.825, 3.794, 22.649], [7.826, 7.601, 21.107], [2.402, 7.968, 15.082], [0.822, 6.234, 22.574], [6.068, 6.189, 20.628], [0.914, -0.399, 18.206], [0.582, 3.045, 16.217], [6.08, 8.719, 20.825], [2.575, 6.194, 20.624], [0.651, 7.513, 18.981], [5.748, 4.321, 17.962], [7.82, 0.976, 22.612], [0.827, 9.032, 22.64], [0.825, 0.975, 22.602], [9.679, 0.805, 18.504], [4.327, 7.602, 21.104], [7.82, 6.234, 22.583], [6.036, 6.511, 14.538], [4.544, 7.29, 18.787], [6.111, 1.686, 17.027], [7.709, 2.012, 19.054], [9.567, 6.19, 20.625], [7.829, 9.031, 22.646], [6.401, 6.91, 16.544], [10.87, 4.833, 17.468], [8.096, -0.432, 18.408], [2.574, 4.942, 22.213], [6.724, 6.656, 12.316], [7.82, 2.348, 21.137], [2.374, 2.284, 17.117], [7.919, 8.694, 16.703], [9.572, 4.942, 22.215], [1.098, 6.525, 15.615], [7.88, 7.41, 18.921], [6.078, -0.32, 22.229], [2.579, 0.938, 20.649], [7.518, 3.198, 17.466], [9.575, 8.719, 20.823], [2.578, -0.32, 22.226], [2.584, 7.991, 17.446], [2.49, 0.954, 18.594], [9.722, 6.166, 18.457], [2.559, 7.94, 13.195], [4.331, 8.812, 17.351], [1.62, 5.423, 16.626], [0.773, 2.02, 19.101], [6.299, 1.674, 15.459], [10.05, -0.022, 13.372], [9.121, 10.188, 15.998], [3.134, 6.737, 18.307], [7.424, 2.894, 15.341], [5.204, 1.012, 13.263], [7.305, 8.416, 12.839], [2.06, 4.299, 15.459], [1.287, 8.59, 18.101], [4.934, 9.688, 14.366], [5.822, 0.55, 14.592], [11.044, 1.346, 15.301], [9.335, 7.235, 16.769], [9.402, 2.359, 17.222]]}, "run_times": ["melt and quench of 2 cells with the learned potential PET-MAD, 64 runs (161 atoms): 1,880 to 5,848 s each on 4 vCPUs (AMD EPYC, Intel Xeon).", "r²SCAN relaxation, 127 runs (161 atoms): 128 to 845 s each on 16 vCPUs (AMD EPYC, Intel Xeon).", "HSE06 single point, 4 runs (161 atoms): 317 to 617 s each on 16 vCPUs (AMD EPYC)."]}